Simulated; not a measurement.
{"formula": "BaWO4", "space_group": "I4_1/a", "property": "the band gap in the modified Becke–Johnson potential, a semilocal stand-in for a hybrid", "method": {"name": "the mBJ potential, starting from the crystal as relaxed in r²SCAN", "program": "VASP 6.6.1", "run_in": "mBJ", "in_general": "Tran and Blaha's potential (2009) is made for gaps. It is self-consistent on the ground state's structure and magnetic order, without spin–orbit coupling. In our tests against measured gaps, it erred by 0.2 eV without bias for 29 common s–p semiconductors, where r²SCAN was 0.55 too low. mBJ averaged 0.7 too low for wide-gap insulators, 0.4 for empty d shells and 1.3 for copper(I). Open d shells can be far off. VASP gives the potential and its levels, and our own scripts find the band edges.", "caveats": ["The authors of mBJ fitted its two parameters to the measured band gaps of 23 solids, and this crystal may have been among them."]}, "structure": {"origin_choice": 2, "cell": {"a": 5.644, "c": 12.687}, "sites": [["Ba", "4a", 0, 0.25, 0.125], ["W", "4b", 0, 0.25, 0.625], ["O", "16f", 0.125, 0.0196, 0.7036]], "relaxed_in": "r²SCAN", "starting_structure": "a calculated one from the Materials Project"}, "values": {"band_gap_in_mBJ_in_eV": 5.75, "excess_of_the_least_direct_gap_over_the_band_gap_in_mBJ_in_eV": 0.05}, "notes_on_the_results": {"notes": ["Band gap in mBJ, by VASP, on the structure that r²SCAN gave: 5.75 eV, indirect, from Γ to a point near k = (0.39, 0.38, 1). The least direct gap is 5.81 eV, at Γ. Here k is in the reciprocal axes of the conventional cell.", "The potential's strength c, which follows from the cell's mean of |∇ρ|/ρ, is 1.42. Becke and Johnson's own potential has c = 1.", "Band gap in r²SCAN itself, by our DFT code in the ground state: 5.25 eV, indirect, from Γ to the zone-boundary point k = (0, 0, 1)."]}, "run_times": {"this_calculation": ["VASP, mBJ ground state and band-edge search, with its SCF unconverged (12 atoms, 4×4×4 k-mesh): 2.6 min on 16 vCPUs (Intel Xeon).", "VASP, mBJ ground state and band-edge search (12 atoms, 4×4×4 k-mesh): 2.4 min on 16 vCPUs (AMD EPYC).", "Together these used 79 vCPU-minutes."]}}